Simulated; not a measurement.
{"formula": "LaZrAs2", "space_group": "R-3m", "property": "relaxed structure and formation energy", "method": {"name": "r²SCAN", "program": "dft", "known_error": "On compounds other than oxides and halides in our tests, it missed measured formation enthalpies by 0.06 eV per atom and volumes by 1.6% on average. Its competing phases and elements may have used any of our builds. Put on one zero, their energies agreed within 0.13 meV per atom in nine of ten, but about one magnetic run in fifty ended in another state."}, "notes": ["A learned potential took the relaxation's first steps, and DFT finished it. No distortion of lower symmetry was looked for, except any that an order of spins or orbitals brings, so the crystal may be unstable against one.", "The hull is built from a list of measured and predicted phases of these elements, in the same method. Most of those were relaxed by a learned potential and then loosely by DFT, which in a few left the potential's cell as it was.", "In our tests the cohesive energies of 22 transition metals missed by 0.4 eV per atom on average, and a compound carries its elements' errors in proportion.", "The states at the Fermi level are averaged over about 0.1 eV.", "Our list of phases has no other structure of this formula, so none was compared."], "structure": {"cell": {"a": 4.066, "c": 20.396}, "sites": [["La", "3a", 0, 0, 0], ["Zr", "3b", 0, 0, 0.5], ["As", "6c", 0, 0, 0.2401]], "relaxed_in": "r²SCAN", "before_relaxation": {"source": "a calculated one from the Alexandria database", "space_group": "R-3m", "cell": {"a": 4.075, "c": 20.375}, "sites": [["La", "3a", 0, 0, 0], ["Zr", "3b", 0, 0, 0.5], ["As", "6c", 0, 0, 0.2405]]}}, "values": {"formation_energy_eV_per_atom": -1.554, "energy_above_hull_meV_per_atom": 31, "cohesive_energy_eV_per_atom": 5.39, "band_gap_eV": 0.0, "states_at_fermi_level_per_eV_per_atom": 0.44, "unenhanced_sommerfeld_coefficient_mJ_per_K2_per_mol_of_atoms": 1.04, "density_g_per_cm3": 6.48, "volume_Å3_per_atom": 24.34, "magnetic_order": "none", "dimensions_of_bonding": 3, "is_polar": false, "nearest_neighbours_Å": {"Zr–As": 2.78, "La–As": 3.02}, "neighbours": {"La": "6 As at 3.02 Å [LaAs₆ octahedron, angles 85 to 95°]", "Zr": "6 As at 2.78 Å [ZrAs₆ octahedron, angles 86 to 94°]", "As": "3 Zr at 2.78 Å and 3 La at 3.02 Å"}, "lowest_mixture_of_other_formulas": [{"formula": "LaAs", "space_group": "Fm-3m", "share_of_atoms": 0.5, "formation_energy_eV_per_atom": -1.838, "structure_is_from": "the Materials Project"}, {"formula": "ZrAs", "space_group": "P6_3/mmc", "share_of_atoms": 0.5, "formation_energy_eV_per_atom": -1.332, "structure_is_from": "the Materials Project"}], "energy_above_that_mixture_meV_per_atom": 31}, "notes_on_the_results": {"notes": ["Through its 6 As, La shares edges with 6 La and 6 Zr, and corners with 6 Zr. Through its 6 As, Zr shares edges with 6 La and 6 Zr, and corners with 6 La.", "The formation energy is relative to double hcp La, ω-Zr (lower in r²SCAN than its usual form) and black As (not its usual form).", "No lower state came from starting with parallel or opposed spins."]}, "run_times": {"relaxation_and_ground_state": ["The learned potential PET-MAD, first guess at the structure, which DFT may not use (4 atoms): 13 s on 4 vCPUs (AMD EPYC).", "r²SCAN single point, 6 runs: from 5 s (4 atoms, 392 k-points, light settings) to 10 s (8 atoms, 196 k-points, spin-polarised, light settings) on 4 vCPUs (AMD EPYC), summing to 50 s.", "r²SCAN single point, 2 runs (8 atoms, 196 k-points, spin-polarised, light settings): 7 to 8 s each on 16 vCPUs (AMD EPYC).", "r²SCAN relaxation (4 atoms, 500 k-points, 4 steps): 10 s on 4 vCPUs (AMD EPYC).", "r²SCAN relaxation (4 atoms, 2,048 k-points, 4 steps): 12 s on 16 vCPUs (AMD EPYC).", "r²SCAN single point with band energies (4 atoms, 500 k-points, bands at 213 k-points): 8 s on 4 vCPUs (AMD EPYC).", "Together these used 13 vCPU-minutes."]}}